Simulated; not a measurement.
{"formula": "PrHAt2", "space_group": "R3m", "property": "effective masses", "method": {"name": "r²SCAN+rVV10 without spin–orbit coupling or phonons, as the bare bands' conductivity masses, averaged over each edge's carriers at 300 K", "program": "Our DFT code and BoltzTraP2 26.3.1", "known_error": "Without spin–orbit coupling, masses in compounds of Tl, Pb, Bi, Po or At can be far off, and in our tests on two lead chalcogenides were about four times the measured ones or more."}, "notes": ["A carrier's mass is the harmonic mean over directions.", "The distance to the next band is the least at one k-point, among the states within 0.1 eV of the edge.", "Spin–orbit coupling on its heavy atoms can change the masses markedly.", "Real 4f levels, which are left out, can lie within the gap, and then take the place of a band edge.", "Coordinates of k are in the reciprocal axes of the conventional cell.", "The remaining notes are on the crystal's structure and ground state.", "Nearly all the compounds of At from which the hull is built are copies of like elements' compounds, so a missing competing phase is likelier than usual.", "Pr is calculated as trivalent, with its 4f electrons held in the core, so their moment and levels are left out. Its PAW file is pslibrary's, regenerated with an added f projector that was set by agreement with VASP.", "Spin–orbit coupling, left out unless a result names it, is strong in At. In our r²SCAN tests it raised four astatides' formation energies by 0.2 eV per At atom, lowered KAtF₄'s by as much, and narrowed the astatides' gaps by up to 0.9 eV.", "The gap in r²SCAN+rVV10 is usually too narrow, but the 4f levels that are left out, above all Pr's and Tb's, can really lie inside a wide gap, and make the real one narrower still.", "With spin–orbit coupling a gap in r²SCAN+rVV10 is usually too narrow, so it needn't be nearer the real one than the gap without.", "The ground state's values with spin–orbit coupling are our DFT code's without it, plus the changes that VASP finds in r²SCAN, since our DFT code can't add it with our PAW files that hold 4f electrons in the core."], "caution": "The crystal's structure or ground state is in some doubt; see the notes after the results.", "values": {"electron_mass_mₑ": 0.71, "electron_masses_by_direction_mₑ": {"in the ab plane": 1.0, "along c": 0.43}, "electron_density_of_states_mass_mₑ": 3.1, "effective_density_of_conduction_states_at_300_K_per_cm3": 1.4e+20, "conduction_bottom_at": "near k = (0.14, 0.12, 0)", "distance_to_the_next_conduction_band_eV": 0.61, "hole_mass_mₑ": 1.0, "hole_masses_by_direction_mₑ": {"in the ab plane": 1.0, "along c": 0.97}, "hole_density_of_states_mass_mₑ": 1.3, "effective_density_of_valence_states_at_300_K_per_cm3": 3.8e+19, "valence_top_at": "zone-boundary point k = (0, 0, 1.5)", "distance_to_the_next_valence_band_eV": 0.11}, "structure": {"cell": {"a": 4.199, "c": 24.085}, "sites": [["Pr", "3a", 0, 0, 0], ["H", "3a", 0, 0, 0.3333], ["At", "3a", 0, 0, 0.5723], ["At", "3a", 0, 0, 0.7609]], "relaxed_in": "r²SCAN+rVV10", "starting_structure": "a guess, made by putting other elements into another crystal's structure, with its cell estimated from like compounds, by learned potentials and a fit to DFT's volumes"}, "ground_state": {"method": "r²SCAN+rVV10", "program": "our DFT code", "energy_above_hull_meV_per_atom": 0, "magnetic_order_without_4f_moments": "none"}, "notes_on_the_results": {"notes": ["The remaining notes are on the crystal's structure and ground state.", "The ground state's band edges weren't searched for again with spin–orbit coupling, so its gap with that may be too wide."]}, "run_times": {"this_property": ["Our DFT code, r²SCAN+rVV10 single point with band energies, 7 runs (4 atoms, 100 k-points): from 9 s (bands at 50 k-points) to 47 s (bands at 247 k-points) on 4 vCPUs, summing to 3.8 min.", "BoltzTraP2, band interpolation and Boltzmann transport (4 atoms, 8 bands, 653 irreducible k-points): 25 s on 4 vCPUs (AMD EPYC).", "Together these used 17 vCPU-minutes."]}}